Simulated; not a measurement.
{"formula": "YSbI6", "space_group": "C2", "property": "effective masses", "method": {"name": "r²SCAN+rVV10 without spin–orbit coupling or phonons, as the bare bands' conductivity masses, averaged over each edge's carriers at 300 K", "program": "The DFT code and BoltzTraP2 26.3.1", "known_error": "In our tests against HSE06 with spin–orbit coupling, r²SCAN's mean masses were 8% off for the electrons of 12 semiconductors and 13% off for the holes of nine, which were mostly too light."}, "notes": ["The layers lie in the ab plane.", "A carrier's mass is the harmonic mean over directions.", "The distance to the next band is the least at one k-point, among the states within 0.1 eV of the edge.", "Spin–orbit coupling on its heavy atoms can change the masses markedly.", "Coordinates of k are in the reciprocal axes of the conventional cell.", "The remaining notes are on the crystal's structure and ground state.", "The gap of a halide in r²SCAN+rVV10 is typically 25 to 35% too narrow, by our tests.", "With spin–orbit coupling a gap in r²SCAN+rVV10 is usually too narrow, so it needn't be nearer the real one than the gap without."], "values": {"electron_mass_mₑ": 1.2, "electron_masses_by_direction_mₑ": {"at 5° from [101]": 0.61, "along b": 2.1, "at 5° from [10−1]": 3.3}, "electron_mass_within_layers_mₑ": 1.8, "electron_density_of_states_mass_mₑ": 2.4, "effective_density_of_conduction_states_at_300_K_per_cm3": 9.3e+19, "conduction_bottom_at": "zone-boundary point k = (0.5, 0.5, −0.5)", "distance_to_the_next_conduction_band_eV": 0.17, "hole_mass_mₑ": 1.2, "hole_masses_by_direction_mₑ": {"at 5° from the normal to the bc plane": 0.81, "at 5° from c": 1.5, "along b": 1.9}, "hole_mass_within_layers_mₑ": 1.2, "hole_density_of_states_mass_mₑ": 3.2, "effective_density_of_valence_states_at_300_K_per_cm3": 1.4e+20, "valence_top_at": "near k = (0.22, 0.22, 0.18)", "distance_to_the_next_valence_band_eV": 0.34}, "structure": {"cell": {"a": 7.488, "b": 12.961, "c": 7.375, "beta": 109.59}, "sites": [["Y", "2a", 0, 0, 0], ["Sb", "2a", 0, 0.3333, 0], ["I", "4c", 0.2416, 0.1663, 0.2548], ["I", "4c", 0.2477, 0.3364, 0.7498], ["I", "4c", 0.248, 0.9967, 0.7494]], "relaxed_in": "r²SCAN+rVV10", "starting_structure": "a calculated one from the Open Quantum Materials Database"}, "ground_state": {"method": "r²SCAN+rVV10", "program": "dft", "energy_above_hull_meV_per_atom": 3, "magnetic_order": "none"}, "run_times": {"this_property": ["r²SCAN+rVV10 single point with band energies, 5 runs (8 atoms, 3×3×3 k-mesh): from 11 s (bands at 55 k-points) to 39 s (bands at 249 k-points) on 16 vCPUs, summing to 2.1 min.", "r²SCAN+rVV10 single point with band energies (8 atoms, 3×3×3 k-mesh, bands at 1 k-point): 12 s on 4 vCPUs (Intel Xeon).", "BoltzTraP2, band interpolation and Boltzmann transport (8 atoms, 5 bands, 550 irreducible k-points): 5 s on 4 vCPUs (AMD EPYC).", "Together these used 34 vCPU-minutes."]}}